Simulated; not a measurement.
{"formula": "Rb2Ga2Se3", "space_group": "C2/m", "property": "spin–orbit splittings at the band edges", "method": {"name": "r²SCAN with spin–orbit coupling", "program": "dft", "known_error": "In our tests on 11 semiconductors with no atom heavier than tellurium, r²SCAN's split-off energies were typically 5% under the measured ones (in Carrier and Wei, arXiv:cond-mat/0403409), while its gaps are usually too narrow, and its spin splittings have had only one test against measurement (Sakano et al., arXiv:1205.3005)."}, "notes": ["The bands, and so the gap, were made self-consistent with spin–orbit coupling, with no atom moved.", "The crystal has an inversion, which with time reversal keeps every level twofold, so no band's spins are split.", "Coordinates of k are in the reciprocal axes of the conventional cell.", "The remaining notes are on the crystal's structure and ground state.", "The gap in r²SCAN+rVV10 is typically 20 to 30% too narrow, by our tests."], "values": {"r²SCAN_gap_without_the_coupling_eV": 1.63, "r²SCAN_gap_with_the_coupling_eV": 1.61, "valence_top_at": "zone-boundary point k = (0, 0, 0.5)", "conduction_bottom_at": "zone-boundary point k = (0, 0, 0.5)", "valence_spin_splitting_meV": 0, "valence_spin_splitting_coefficient_α_eV_Å": 0, "conduction_spin_splitting_meV": 0, "conduction_spin_splitting_coefficient_α_eV_Å": 0}, "structure": {"cell": {"a": 7.174, "b": 12.398, "c": 9.566, "beta": 104.29}, "sites": [["Rb", "2a", 0, 0, 0], ["Rb", "2d", 0, 0.5, 0.5], ["Rb", "4g", 0, 0.3497, 0], ["Ga", "8j", 0.0428, 0.1689, 0.6315], ["Se", "4i", 0.2104, 0, 0.7314], ["Se", "8j", 0.2347, 0.1837, 0.2573]], "relaxed_in": "r²SCAN+rVV10", "starting_structure": "a calculated one, made by putting other elements into a structure from the Materials Project or the Crystallography Open Database and relaxing it with the learned potential PET-OMat"}, "ground_state": {"method": "r²SCAN+rVV10", "program": "dft", "energy_above_hull_meV_per_atom": 11, "magnetic_order": "none"}, "notes_on_the_results": {"notes": ["Without the coupling, neither edge is a threefold level that lies clear of the other bands, so no split-off energy is given."]}, "run_times": {"this_property": ["r²SCAN single point, 2 runs (14 atoms): 14 s (24 k-points) and 40 s (96 k-points) on 4 vCPUs (Intel Xeon).", "r²SCAN single point with band energies (14 atoms, 24 k-points, bands at 49 k-points): 21 s on 16 vCPUs (Intel Xeon).", "r²SCAN single point with band energies (14 atoms, 24 k-points, bands at 5 k-points): 18 s on 4 vCPUs (Intel Xeon).", "r²SCAN+SOC single point with band energies (14 atoms, 24 k-points, with a search for the band edges over many further k-points): 21 s on 16 vCPUs (AMD EPYC).", "Together these used 16 vCPU-minutes."]}}